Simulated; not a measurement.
{"formula": "ScOCl", "space_group": "Pmmn", "property": "effective masses", "method": {"name": "r²SCAN+rVV10 without spin–orbit coupling or phonons, as the bare bands' conductivity masses, averaged over each edge's carriers at 300 K", "program": "The DFT code and BoltzTraP2 26.3.1", "known_error": "In our tests against HSE06 with spin–orbit coupling, r²SCAN's mean masses were 8% off for the electrons of 12 semiconductors and 13% off for the holes of nine, which were mostly too light."}, "notes": ["The layers lie in the ab plane.", "A carrier's mass is the harmonic mean over directions.", "The distance to the next band is the least at one k-point, among the states within 0.1 eV of the edge.", "Values are capped at 50 mₑ. A heavier mass is only rough, and the interpolation's noise can make it far too light.", "The remaining notes are on the crystal's structure and ground state.", "The gap in r²SCAN+rVV10 is typically 20 to 30% too narrow, by our tests."], "structure": {"origin_choice": 2, "cell": {"a": 3.46, "b": 3.941, "c": 8.097}, "sites": [["Sc", "2a", 0.25, 0.25, 0.1162], ["O", "2b", 0.25, 0.75, 0.0384], ["Cl", "2b", 0.25, 0.75, 0.6606]], "relaxed_in": "r²SCAN+rVV10", "starting_structure": "a calculated one from the Materials Cloud three-dimensional crystals database, as copied in the data set Massive Atomic Diversity"}, "values": {"electron_mass_mₑ": 2.0, "electron_masses_by_direction_mₑ": {"along b": 0.86, "along a": 3.2, "along c": "over 50"}, "electron_mass_within_layers_mₑ": 1.4, "electron_density_of_states_mass_mₑ": 4.4, "effective_density_of_conduction_states_at_300_K_per_cm3": 2.3e+20, "conduction_bottom_at": "Γ", "distance_to_the_next_conduction_band_eV": 0.0, "hole_mass_mₑ": 2.0, "hole_masses_by_direction_mₑ": {"along b": 1.4, "along a": 1.5, "along c": 6.8}, "hole_mass_within_layers_mₑ": 1.5, "hole_density_of_states_mass_mₑ": 3.6, "effective_density_of_valence_states_at_300_K_per_cm3": 1.7e+20, "valence_top_at": "Γ", "distance_to_the_next_valence_band_eV": 0.0}, "ground_state": {"method": "r²SCAN+rVV10", "program": "dft", "energy_above_hull_meV_per_atom": 18, "magnetic_order": "none"}, "notes_on_the_results": {"notes": ["Electrons, whose edge lies at Γ: 0.86 mₑ along b, 3.17 along a and over 350 along c, with a harmonic mean of 2.03. Within the layers the mass runs from 0.86 mₑ along b to 3.17 along a, with a harmonic mean of 1.35. Their density-of-states mass, with all bands and valleys, is 4.35 mₑ. At the edge's own wavevector, the next band lies 0.11 eV higher. Among the states within 0.1 eV of the edge, that vertical distance falls to zero.", "The remaining notes are on the crystal's structure and ground state.", "The crystal lies 18 meV per atom above another structure of this formula, one built by analogy with a form of YOCl, in space group R-3m."]}, "run_times": {"this_property": ["r²SCAN+rVV10 single point with band energies, 3 runs (6 atoms, 80 k-points): from 5 s (bands at 6 k-points) to 8 s (bands at 100 k-points) on 4 vCPUs (AMD EPYC), summing to 19 s.", "r²SCAN+rVV10 single point with band energies, 4 runs (6 atoms, 80 k-points): from 4 s (bands at 251 k-points) to 7 s (bands at 320 k-points) on 16 vCPUs (AMD EPYC), summing to 23 s.", "BoltzTraP2, band interpolation and Boltzmann transport (6 atoms, 8 bands, 608 irreducible k-points): 35 s on 4 vCPUs (AMD EPYC).", "Together these used 9.7 vCPU-minutes."]}}